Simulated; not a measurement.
{"formula": "RhSn", "space_group": "P2_13", "property": "phonon-limited electrical resistivity", "method": {"name": "Harmonic phonons and their coupling to the electrons by linear response in PBEsol, with spin–orbit coupling, and then the Boltzmann equation, whose result our own script scales to the converged plasma energy", "program": "dft", "known_error": "In our tests on 16 heavy metals it gave 0.6 to 1.3 times the measured resistivities, and typically 0.85 times."}, "notes": ["The mesh of phonons stands for a supercell 15 Å wide. The electrons' smearing of 0.4 eV, with which the phonons were calculated, can hide a weak charge-density wave. For the sums over the Fermi surface, the phonons and their coupling were interpolated onto a much denser mesh.", "The wire is a square one along an edge of the cubic cell, whose walls scatter every electron diffusely. Wires in other directions may differ: in our two tests on cubic metals, they gave up to 7% more in NiAl, and about twice as much in ReO₃.", "In our tests on 19 superconductors, which were without spin–orbit coupling, λ in PBEsol missed the value inferred from experiment by a factor of 1.4 on average.", "It's in PBEsol since we don't run r²SCAN's linear response with spin–orbit coupling.", "The remaining notes are on the crystal's structure and ground state.", "A real form can lie above another if it is made at high pressure or temperature. DFT can also misrank two forms, as r²SCAN puts rutile above anatase, and hcp Co above bcc."], "caution": "Some of these results are doubtful; see the notes after them.", "structure": {"cell": {"a": 5.154}, "sites": [["Rh", "4a", 0.1054, 0.1054, 0.1054], ["Sn", "4a", 0.4101, 0.4101, 0.4101]], "relaxed_in": "r²SCAN", "starting_structure": "a measured one from the Crystallography Open Database"}, "values": {"resistivity_300K_microohm_cm": 50, "resistivity_rise_300K_percent_per_K": 0.36, "resistivity_77K_microohm_cm": 8.5, "resistivity_of_8nm_wire_along_best_of_three_axes_300K_microohm_cm": 110, "current_weighted_mean_free_path_300K_nm": 12, "drude_lifetime_300K_fs": 31, "electronic_thermal_conductivity_by_wiedemann_franz_300K_W_per_m_K": 15, "plasma_energy_eV": 1.8, "root_mean_square_fermi_speed_1e6_m_per_s": 0.29, "states_of_both_spins_at_fermi_level_per_eV_per_atom": 0.24, "electron_phonon_coupling_lambda": 0.14, "transport_electron_phonon_coupling": 0.14, "phonon_energy_below_which_half_of_the_transport_coupling_lies_meV": 14, "phonon_energy_below_which_half_of_the_resistivity_at_77K_lies_meV": 13}, "ground_state": {"method": "r²SCAN", "program": "dft", "energy_above_hull_meV_per_atom": 27, "magnetic_order": "none"}, "notes_on_the_results": {"notes": ["The values aren't for the structure given, but for the one to which it relaxes again in PBEsol without spin–orbit coupling, where its volume is 1.4% smaller.", "In μΩ cm, the resistivity is 1207 times the transport coupling, λ_tr, over the square of the plasma energy in eV, times 0.97 for how fully 300 K excites the phonons, and times 0.94 for the rest: the current favours the states that scatter least, and the bands change within kT of the Fermi level. The rise with temperature and the value at 77 K are by Ziman's formula, which at 77 K lay 10 to 80% above the full Boltzmann equation in our tests.", "The mean free path isn't scaled to the converged plasma energy, and its convergence with the mesh for the Fermi surface wasn't checked. With an eighth of the points on the mesh for the Fermi surface, the resistivity comes out within 1%, and the wire's differs by under 1%. The full mesh's density of states is within 3% of the converged one. The phonons' own mesh wasn't refined. The phonons were calculated directly at none of the wavevectors that would double the primitive cell, so an instability there could be missed.", "The remaining notes are on the crystal's structure and ground state.", "The crystal lies 27 meV per atom above another structure of this formula, one built by analogy with a form of RhGe, in space group Pnma."]}, "run_times": {"this_property": ["PBEsol single point, 2 runs (8 atoms): 4 s (5×5×5 k-mesh) and 12 s (686 k-points) on 4 vCPUs (Intel Xeon 6975P-C).", "PBEsol relaxation (8 atoms, 250 k-points, 5 steps): 7 s on 4 vCPUs (Intel Xeon 6975P-C).", "PBEsol+SOC DFPT electron–phonon coupling with its ground state, Boltzmann resistivity and Eliashberg equations (8 atoms, 6×6×6 k-mesh, 3×3×3 q-mesh, 16×16×16 fine k- and q-mesh): 23 min on 60 vCPUs (Intel Xeon).", "Together these used 23 vCPU-hours."]}}